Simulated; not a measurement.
{"formula": "LiClF", "space_group": "P-1", "property": "relaxed structure and formation energy", "method": {"name": "r²SCAN+rVV10", "program": "dft", "known_error": "On layered crystals in our tests, it missed measured formation enthalpies by 0.08 eV per atom and volumes by 1.9% on average; but in 131 F-rich crystals, r²SCAN+rVV10, mostly without a U, made every volume smaller than the measured one, by 6% on average. Its competing phases and elements may have used any of our builds. Put on one zero, their energies agreed within 0.13 meV per atom in nine of ten, but about one magnetic run in fifty ended in another state."}, "notes": ["The hull is built from a list of measured and predicted phases of these elements, in the same method. Most of those were relaxed by a learned potential and then loosely by DFT, which in a few left the potential's cell as it was.", "The formation energy is relative to bcc Li, Cl₂ molecules and F₂ molecules.", "The gap of a halide in r²SCAN+rVV10 is typically 25 to 35% too narrow, by our tests."], "structure": {"cell": {"a": 3.647, "b": 3.75, "c": 7.187, "alpha": 93.53, "beta": 93.03, "gamma": 90.15}, "sites": [["Li", "2i", 0.2527, 0.2515, 0.0205], ["Cl", "2i", 0.0823, 0.5884, 0.3793], ["F", "2i", 0.2563, 0.7573, 0.0504]], "relaxed_in": "r²SCAN+rVV10", "before_relaxation": {"source": "a calculated one from the Alexandria database", "space_group": "P-1", "cell": {"a": 3.813, "b": 3.866, "c": 7.752, "alpha": 89.73, "beta": 80.52, "gamma": 89.95}, "sites": [["Li", "2i", 0.2463, 0.2495, 0.0108], ["Cl", "2i", 0.0704, 0.5852, 0.3759], ["F", "2i", 0.2375, 0.7505, 0.0387]]}}, "values": {"formation_energy_eV_per_atom": -2.095, "energy_above_hull_meV_per_atom": 108, "cohesive_energy_eV_per_atom": 3.37, "band_gap_eV": 3.43, "gap_is_direct": false, "least_direct_gap_eV": 3.49, "density_g_per_cm3": 2.08, "volume_Å3_per_atom": 16.33, "magnetic_order": "none", "dimensions_of_bonding": 2, "is_polar": false, "nearest_neighbours_Å": {"Li–F": 1.88, "Cl–Cl": 2.01}, "neighbours": {"Li": "4 F (1 at 1.88, 1 at 1.89 and 2 at 1.90 Å), 4 Li (3 at 2.63 and 1 at 2.64 Å) and 1 Cl at 2.90 Å [1 more Cl at 3.16 Å]", "Cl": "1 Cl at 2.01 Å and 1 Li at 2.90 Å", "F": "4 Li (1 at 1.88, 1 at 1.89 and 2 at 1.90 Å)"}, "lowest_mixture_of_other_formulas": [{"formula": "LiF", "space_group": "Fm-3m", "share_of_atoms": 0.667, "formation_energy_eV_per_atom": -3.201, "structure_is_from": "the Materials Project"}, {"formula": "Cl2", "space_group": "Cmce", "share_of_atoms": 0.333, "formation_energy_eV_per_atom": -0.207, "structure_is_from": "the Materials Project"}], "energy_above_that_mixture_meV_per_atom": 108}, "notes_on_the_results": {"notes": ["DFT reaches this structure both by itself and after a learned potential has taken the relaxation's first steps. No distortion of lower symmetry was looked for, except any that an order of spins or orbitals brings, so the crystal may be unstable against one.", "Through its 1 Cl and 4 F, Li shares edges with 4 Li, and corners with 4 Li (Li–F–Li 149 to 167°).", "The strongest bonds, judged by their lengths, form layers and separate Cl₂ groups, and the shortest contact between those is Cl–F at 2.59 Å.", "Another structure of this formula, one from Alexandria in space group C2/m, is level with the crystal, and has nearly the same volume.", "No moments survive from a start with parallel spins.", "The band gap is indirect, from the zone-boundary point k = (0, 0.5, 0) to the zone-boundary point k = (0, 0, 0.5). The least direct gap lies at a point near k = (0.05, 0.07, −0.45). Here k is in the reciprocal axes of the conventional cell."]}, "run_times": {"relaxation_and_ground_state": ["The learned potential PET-MAD, first guess at the structure, which DFT may not use (6 atoms): 11 s on 4 vCPUs (AMD EPYC).", "r²SCAN+rVV10 single point, 2 runs (6 atoms, spin-polarised): 13 s (96 k-points) and 13 s (90 k-points) on 4 vCPUs (Intel Xeon).", "r²SCAN+rVV10 relaxation, 3 runs (6 atoms): from 8 s (96 k-points, 2 steps) to 13 s (96 k-points, 11 steps) on 16 vCPUs (Intel Xeon), summing to 30 s.", "r²SCAN+rVV10 relaxation, 2 runs (6 atoms): 14 s (48 k-points, 7 steps) and 15 s (64 k-points, 9 steps) on 4 vCPUs (Intel Xeon).", "r²SCAN+rVV10 single point with band energies (6 atoms, 96 k-points, bands at 320 k-points): 10 s on 16 vCPUs (Intel Xeon).", "r²SCAN+rVV10 single point with band energies, 2 runs (6 atoms, 96 k-points): 8 s (bands at 15 k-points) and 10 s (bands at 59 k-points) on 4 vCPUs (Intel Xeon).", "Together these used 16 vCPU-minutes."]}}